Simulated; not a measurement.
{"formula": "Ba2PCl", "space_group": "R-3m", "property": "Seebeck coefficient against doping and temperature", "of": {"carriers": "electrons"}, "method": {"name": "Boltzmann equation at a constant relaxation time, on HSE06's bands with spin–orbit coupling, as our own script fitted them to its levels and r²SCAN's", "program": "The DFT code and BoltzTraP2 26.3.1", "known_error": "In our only tests with gaps over 1 eV in r²SCAN, on three oxides and TiCoSb, whose gaps reach 2.2 eV, it fell short of all 14 measured coefficients, typically by a third."}, "notes": ["BoltzTraP2 interpolated the bands from 186 k-points that symmetry leaves distinct, and misses further points near the edges by about 1 meV.", "Each mass is that of one parabolic band with as many electrons and the same conductivity or Seebeck coefficient.", "The values without an axis are for grains of all orientations side by side.", "While one sign of carrier conducts, the coefficient depends on how the relaxation time changes with energy, and not on its length. The second set of values has scattering in proportion to the density of states, which in doped crystals missed measurements by more, nearly always falling short, and sometimes had the wrong sign.", "The highest power factor is sought among the dopings of 10¹⁷ to 10²¹ per cm³ that give the coefficient the carriers' own sign, and leave the Fermi level within 0.5 eV of the gap.", "Doping only moves the Fermi level in the static crystal's bands, which is crude at 10²¹ per cm³. Phonon drag and polarons are left out, and whether the crystal can be so doped or so heated isn't calculated.", "The remaining notes are on the crystal's structure and ground state.", "The gap in r²SCAN+rVV10 is typically 20 to 30% too narrow, by our tests."], "values": {"net_doping_per_cm3": [1e+18, 1e+19, 1e+20, 1e+21], "seebeck_coefficient_microvolt_per_K": {"300 K": [-508, -312, -134, -34], "600 K": [-598, -400, -210, -68], "900 K": [-651, -454, -260, -98]}, "seebeck_coefficient_with_scattering_by_density_of_states_microvolt_per_K": {"300 K": [-458, -265, -99, -20], "600 K": [-550, -353, -168, -43], "900 K": [-603, -405, -214, -64]}, "seebeck_coefficient_by_axis_microvolt_per_K": {"a": {"300 K": [-508, -312, -134, -35], "600 K": [-598, -401, -210, -69], "900 K": [-652, -454, -260, -98]}, "c": {"300 K": [-508, -311, -134, -34], "600 K": [-598, -400, -210, -67], "900 K": [-650, -453, -259, -96]}}, "conductivity_over_relaxation_time_1e18_per_ohm_m_s": {"300 K": [0.059, 0.59, 5.9, 54], "600 K": [0.058, 0.58, 5.8, 54], "900 K": [0.057, 0.57, 5.6, 53]}, "conductivity_over_relaxation_time_by_axis_1e18_per_ohm_m_s": {"a": {"300 K": [0.059, 0.59, 5.8, 54], "600 K": [0.058, 0.58, 5.7, 54], "900 K": [0.056, 0.56, 5.6, 54]}, "c": {"300 K": [0.06, 0.6, 5.9, 54], "600 K": [0.059, 0.59, 5.8, 54], "900 K": [0.057, 0.57, 5.7, 53]}}, "fermi_level_above_the_conduction_band_bottom_eV": {"300 K": [-0.09, -0.03, 0.06, 0.31], "600 K": [-0.23, -0.11, 0.03, 0.3], "900 K": [-0.39, -0.21, -0.02, 0.29]}, "conductivity_mass_in_electron_masses": {"300 K": [0.47, 0.48, 0.48, 0.52], "600 K": [0.49, 0.49, 0.49, 0.52], "900 K": [0.5, 0.5, 0.5, 0.53]}, "seebeck_mass_in_electron_masses": {"300 K": [1.1, 1.1, 1.1, 1.2], "600 K": [1.1, 1.1, 1.1, 1.2], "900 K": [1.1, 1.1, 1.1, 1.2]}, "highest_power_factor_over_relaxation_time_1e10_W_per_m_K2_s": {"300 K": 11, "600 K": 29, "900 K": 53}, "doping_at_that_power_factor_per_cm3": {"300 K": 1e+20, "600 K": 3e+20, "900 K": 5e+20}, "seebeck_coefficient_at_that_power_factor_microvolt_per_K": {"300 K": -132, "600 K": -133, "900 K": -134}, "gap_of_these_bands_eV": 1.81}, "structure": {"cell": {"a": 4.644, "c": 22.351}, "sites": [["Ba", "6c", 0, 0, 0.2579], ["P", "3a", 0, 0, 0], ["Cl", "3b", 0, 0, 0.5]], "relaxed_in": "r²SCAN+rVV10", "starting_structure": "a measured one from the Crystallography Open Database"}, "ground_state": {"method": "r²SCAN+rVV10", "program": "dft", "energy_above_hull_meV_per_atom": 0, "magnetic_order": "none"}, "notes_on_the_results": {"notes": ["The bands are r²SCAN's, corrected by a fit to HSE06's own levels at 56 k-points. Near the edges the fit misses a point that is left out of it by about 2 meV, on average.", "The bands have a gap of 1.81 eV, against a gap of 1.36 eV in r²SCAN with spin–orbit coupling.", "Within 0.3 eV of their bottom, the conduction bands have minima at the zone-boundary point k = (0, 0.5, 1) (3 valleys). Here k is in the reciprocal axes of the conventional cell. Valleys with a barrier of under 15 meV between them count as one."]}, "run_times": {"this_property": ["r²SCAN single point, 2 runs (4 atoms): 4 s (64 k-points) and 6 s (256 k-points) on 4 vCPUs (AMD EPYC).", "r²SCAN single point with band energies, 2 runs (4 atoms, 64 k-points): 4 s (bands at 48 k-points) and 4 s (bands at 6 k-points) on 4 vCPUs (AMD EPYC).", "r²SCAN+SOC single point with band energies, 3 runs (4 atoms, 64 k-points): from 9 s (bands at 8 k-points) to 12 s (bands at 13 k-points) on 4 vCPUs, summing to 33 s.", "r²SCAN+SOC single point with band energies, 2 runs (4 atoms, 64 k-points): 8 s (bands at 78 k-points) and 11 s (bands at 88 k-points) on 16 vCPUs (AMD EPYC).", "Gaussian-process model of a hybrid's correction to the bands, 3 runs: 1 s each on 4 vCPUs (AMD EPYC), summing to 3 s.", "HSE06+SOC single point with band energies, 2 runs (4 atoms, 49 k-points, light settings): 44 s (bands at 28 k-points) and 46 s (bands at 20 k-points) on 16 vCPUs (AMD EPYC).", "BoltzTraP2, band interpolation and Boltzmann transport (4 atoms, 4 bands, 186 irreducible k-points): 5 s on 4 vCPUs (AMD EPYC).", "BoltzTraP2, band interpolation and search for valleys (4 atoms, 4 bands, 186 irreducible k-points): 3 s on 4 vCPUs (AMD EPYC).", "Together these used 33 vCPU-minutes."]}}